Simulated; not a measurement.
{"formula": "KHSeO3", "space_group": "P-1", "property": "large polarons", "method": {"name": "r²SCAN, by Fröhlich's model and Feynman's solution of it, from the band masses, the Born charges and the vibrations at Γ", "program": "dft", "known_error": "In our tests on six simple semiconductors and halides, the electrons' coupling lay within 20% of the value that follows from measurements in five (listed by Devreese, arXiv:cond-mat/0004497) and was half of it in CuCl (whose measured phonon we took from memory), and holes, edges of d or f bands and compounds of Pb, Bi or Po weren't tested."}, "notes": ["Spin–orbit coupling is left out. Where an edge is made of the levels of Se, other than s levels, it can change that carrier's mass severalfold, and the other values change with the mass.", "Masses are in electron masses, at the polar phonons' energy from each band edge, and α is the Fröhlich coupling. The model leaves out short-range forces, which can trap a carrier whatever its α.", "Here k is in the reciprocal vectors of the cell that is given.", "The remaining notes are on the crystal's structure and ground state.", "The gap in r²SCAN is typically 20 to 30% too narrow, by our tests."], "structure": {"cell": {"a": 5.001, "b": 5.723, "c": 6.697, "alpha": 109.57, "beta": 107.19, "gamma": 91.27}, "sites": [["K", "2i", 0.1401, 0.3606, 0.2755], ["H", "2i", 0.2391, 0.8992, 0.4524], ["Se", "2i", 0.4439, 0.1764, 0.8251], ["O", "2i", 0.2226, 0.8471, 0.1795], ["O", "2i", 0.2625, 0.8876, 0.602], ["O", "2i", 0.3449, 0.3955, 0.7177]], "relaxed_in": "r²SCAN", "starting_structure": "a calculated one from the Materials Project"}, "values": {"electron_frohlich_coupling": 5.12, "electron_polaron_binding_meV": 234, "electron_polaron_mass_m_e": null, "hole_frohlich_coupling": 8.05, "hole_polaron_binding_meV": null, "hole_polaron_mass_m_e": null, "mean_longitudinal_polar_phonon_meV": 43}, "ground_state": {"method": "r²SCAN", "program": "dft", "energy_above_hull_meV_per_atom": 0, "magnetic_order": "none"}, "notes_on_the_results": {"notes": ["ε∞ is 2.71 and ε₀ is 6.40, and 1/ε∞ − 1/ε₀, as a mean over directions, is 0.211. The longitudinal polar modes that screen most lie between 19 and 107 meV. One mean stands for them only roughly.", "Electrons, at a point near k = (0.43, 0.14, −0.03): the conductivity mass is 1.5, and α uses ⟨√m⟩² = 1.6. Summed over the polar modes, α is 5.12, and with a mean phonon of 42 meV the length √(ħ/2mω) is 7.5 Å. The polaron is bound by 234 meV, and its mass is 7.0. With the band's anisotropy, the coupling adds to the polaron's mass, to first order, as α = 5.53 would in a round band. By direction and band, the masses run from about 1.0 to 3.5 or more, so one mass stands for them only roughly. The polaron's mass counts as no value, since at so strong a coupling it rises steeply with any error in α, and the carrier may trap itself.", "Holes, at a point near k = (−0.31, 0.45, 0.11): the conductivity mass is 3.7, and α uses ⟨√m⟩² = 4.0. Summed over the polar modes, α is 8.05, and with a mean phonon of 42 meV the length √(ħ/2mω) is 4.8 Å. The polaron is bound by 409 meV, and its mass is 180. With the band's anisotropy, the coupling adds to the polaron's mass, to first order, as α = 9.75 would in a round band. By direction and band, the masses run from about 1.9 to 17 or more, so one mass stands for them only roughly. The polaron's binding and mass count as no value, since so strongly coupled a carrier may well trap itself and hop, which a large polaron's model doesn't describe.", "Each band within 0.12 eV of an edge is calculated out to 0.4 Å⁻¹ from it, and interpolated smoothly between the calculated directions. The conductivity mass is from the carriers' mean squared speed in those bands, by Boltzmann's weights. Their kT is set to two fifths of the phonons' energy, so that a parabolic band's current would be carried at that energy.", "For the coupling and the range of masses, a band is taken as a parabola in each direction, which understates α and the polaron's mass where it flattens further out. Where it doesn't reach the phonons' energy, the parabola is fitted where it comes nearest to that, and is rough. In the coupling, a split-off band counts by its Boltzmann factor at 300 K, or is left out if it's over 0.04 eV away and flat in some direction. A polaron's mass is the conductivity mass times the factor that Feynman's whole solution gives for the ellipsoid that best fits its band."]}, "run_times": {"this_property": ["r²SCAN DFPT Γ-point phonons, permittivity and Born charges with their ground state (12 atoms, 60 k-points, further k-points of its own for the field's response): 22 s on 16 vCPUs (AMD EPYC).", "r²SCAN single point with band energies, 2 runs (12 atoms, 60 k-points, bands at 393 k-points): 10 to 11 s each on 16 vCPUs (AMD EPYC).", "r²SCAN single point with band energies, 2 runs (12 atoms, 60 k-points, bands at 1 k-point): 7 s each on 4 vCPUs (AMD EPYC).", "Together these used 12 vCPU-minutes."]}}